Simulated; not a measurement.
{"formula": "LiMnPO4", "space_group": "Pnma", "property": "magnetic order and moments", "units": {"net spin moment": "μB per formula unit", "spin moment of Mn": "μB"}, "notes": ["An atom's calculated moment is the spin within a sphere whose radius is about 0.4 of its shortest bond. That isn't what is measured: in an ionic crystal it leaves out part of the ion's spin, a tenth in one test. So no difference from a measured moment is worked out.", "The measured volume is a single paper's, mostly at room temperature, and other papers' can differ from it by 1 or 2%.", "A ground state's magnetic order is among collinear orders.", "A ground state's net spin moment is of the spins alone.", "A ground state's spin moment of Mn is of the spin within an atomic sphere.", "A hybrid's magnetic order is among a few collinear orders from r²SCAN's search.", "The starting structure is a measured one from the Crystallography Open Database, with 28 atoms in the primitive cell.", "The ground states with a U are in r²SCAN+U (U = 1.7 eV on Mn) and PBE+U (U = 3.9 eV on Mn).", "Each ground state has the lowest of a few collinear magnetic orders, which needn't be the real crystal's.", "A method without structure_from relaxed the crystal itself. Its time sums all of its runs on this crystal, with any search of magnetic orders. A method with structure_from starts from that ground state, whose runs its time leaves out, and so does one with relaxed_again_from, which then relaxes the crystal by its own method. Runs on elements and free atoms, which many crystals share, are mostly left out too. Machines differ, so like runs' times can differ severalfold. K-points are counted before symmetry."], "caution": "Some of these results are doubtful; see the notes after them.", "calculated": {"the local density approximation": [{"method": "LDA", "program": "dft", "qualified_as": {"net spin moment": "in its own antiferromagnetic order"}, "values": {"magnetic order": "antiferromagnetic", "net spin moment": 0.0, "spin moment of Mn": 3.98}, "vCPU_hours": 1.0, "longest_run": "LDA single point with band energies (28 atoms, 140 k-points, bands at 72 k-points, spin-polarised): 31 s on 16 vCPUs (AMD EPYC)"}], "GGAs": [{"method": "BLYP", "program": "dft", "qualified_as": {"net spin moment": "in its own antiferromagnetic order"}, "values": {"magnetic order": "antiferromagnetic", "net spin moment": 0.0, "spin moment of Mn": 4.15}, "vCPU_hours": 0.99, "longest_run": "BLYP single point (56 atoms, 12 k-points, spin-polarised, light settings): 27 s on 4 vCPUs (AMD EPYC)"}, {"method": "PBE", "program": "dft", "qualified_as": {"net spin moment": "in its own antiferromagnetic order"}, "values": {"magnetic order": "antiferromagnetic", "net spin moment": 0.0, "spin moment of Mn": 4.13}, "vCPU_hours": 1.4, "longest_run": "PBE single point with band energies (28 atoms, 120 k-points, bands at 68 k-points, spin-polarised): 91 s on 16 vCPUs (Intel Xeon)"}, {"method": "PBEsol", "program": "dft", "qualified_as": {"net spin moment": "in its own antiferromagnetic order"}, "values": {"magnetic order": "antiferromagnetic", "net spin moment": 0.0, "spin moment of Mn": 4.06}, "vCPU_hours": 1.1, "longest_run": "PBEsol single point with band energies (28 atoms, 126 k-points, bands at 73 k-points, spin-polarised): 56 s on 16 vCPUs (Intel Xeon)"}, {"method": "revPBE", "program": "dft", "qualified_as": {"net spin moment": "in its own antiferromagnetic order"}, "values": {"magnetic order": "antiferromagnetic", "net spin moment": 0.0, "spin moment of Mn": 4.19}, "vCPU_hours": 0.83, "longest_run": "revPBE single point with band energies (28 atoms, 120 k-points, bands at 68 k-points, spin-polarised): 35 s on 16 vCPUs (AMD EPYC)"}, {"method": "RPBE", "program": "dft", "qualified_as": {"net spin moment": "in its own antiferromagnetic order"}, "values": {"magnetic order": "antiferromagnetic", "net spin moment": 0.0, "spin moment of Mn": 4.2}, "vCPU_hours": 0.79, "longest_run": "RPBE single point with band energies (28 atoms, 120 k-points, bands at 68 k-points, spin-polarised): 27 s on 16 vCPUs (AMD EPYC)"}], "GGAs with dispersion forces": [{"method": "PBE+D3", "program": "dft", "qualified_as": {"net spin moment": "in its own antiferromagnetic order"}, "caution": "Some of these results are doubtful; see the notes after them.", "values": {"magnetic order": "antiferromagnetic", "net spin moment": 0.0, "spin moment of Mn": 4.09}, "vCPU_hours": 0.87, "longest_run": "PBE+D3 single point with band energies (28 atoms, 126 k-points, bands at 73 k-points, spin-polarised): 24 s on 16 vCPUs (AMD EPYC)"}, {"method": "revPBE+D3", "program": "dft", "qualified_as": {"net spin moment": "in its own antiferromagnetic order"}, "caution": "Some of these results are doubtful; see the notes after them.", "values": {"magnetic order": "antiferromagnetic", "net spin moment": 0.0, "spin moment of Mn": 4.11}, "vCPU_hours": 1.0, "longest_run": "revPBE+D3 single point with band energies (28 atoms, 126 k-points, bands at 7 k-points, spin-polarised): 34 s on 16 vCPUs (Intel Xeon)"}], "meta-GGAs": [{"method": "r²SCAN", "program": "dft", "qualified_as": {"net spin moment": "in its own antiferromagnetic order"}, "values": {"magnetic order": "antiferromagnetic", "net spin moment": 0.0, "spin moment of Mn": 4.2}, "vCPU_hours": 1.2, "longest_run": "r²SCAN single point with band energies (28 atoms, 126 k-points, bands at 73 k-points, spin-polarised): 28 s on 16 vCPUs (AMD EPYC)"}, {"method": "r²SCAN+D3", "program": "dft", "qualified_as": {"net spin moment": "in its own antiferromagnetic order"}, "caution": "Some of these results are doubtful; see the notes after them.", "values": {"magnetic order": "antiferromagnetic", "net spin moment": 0.0, "spin moment of Mn": 4.19}, "vCPU_hours": 1.7, "longest_run": "r²SCAN+D3 single point with band energies (28 atoms, 126 k-points, bands at 73 k-points, spin-polarised): 2.5 min on 16 vCPUs (AMD EPYC)"}, {"method": "r²SCAN+D4", "program": "dft", "qualified_as": {"net spin moment": "in its own antiferromagnetic order"}, "values": {"magnetic order": "antiferromagnetic", "net spin moment": 0.0, "spin moment of Mn": 4.19}, "vCPU_hours": 1.3, "longest_run": "r²SCAN+D4 single point with band energies (28 atoms, 126 k-points, bands at 15 k-points, spin-polarised): 76 s on 16 vCPUs (AMD EPYC)"}, {"method": "r²SCAN+rVV10", "program": "dft", "qualified_as": {"net spin moment": "in its own antiferromagnetic order"}, "values": {"magnetic order": "antiferromagnetic", "net spin moment": 0.0, "spin moment of Mn": 4.19}, "vCPU_hours": 1.2, "longest_run": "r²SCAN+rVV10 single point with band energies (28 atoms, 126 k-points, bands at 73 k-points, spin-polarised): 35 s on 16 vCPUs (AMD EPYC)"}], "functionals with a Hubbard U": [{"method": "PBE+U", "program": "dft", "qualified_as": {"net spin moment": "in its own antiferromagnetic order"}, "values": {"magnetic order": "antiferromagnetic", "net spin moment": 0.0, "spin moment of Mn": 4.26}, "vCPU_hours": 1.4, "longest_run": "PBE+U single point with band energies (28 atoms, 120 k-points, bands at 5 k-points, spin-polarised): 38 s on 16 vCPUs (AMD EPYC)"}, {"method": "r²SCAN+U", "program": "dft", "qualified_as": {"net spin moment": "in its own antiferromagnetic order"}, "values": {"magnetic order": "antiferromagnetic", "net spin moment": 0.0, "spin moment of Mn": 4.25}, "vCPU_hours": 0.87, "longest_run": "r²SCAN+U single point with band energies (28 atoms, 126 k-points, bands at 26 k-points, spin-polarised): 1.8 min on 4 vCPUs (Intel Xeon 6975P-C)"}], "hybrid functionals": [{"method": "B3LYP", "program": "dft", "qualified_as": {"net spin moment": "in its own antiferromagnetic order"}, "values": {"magnetic order": "antiferromagnetic", "net spin moment": 0.0, "spin moment of Mn": 4.25}, "vCPU_hours": 4.6, "longest_run": "B3LYP relaxation (28 atoms, 18 k-points, spin-polarised, 7 steps): 2.9 min on 16 vCPUs (AMD EPYC)"}, {"method": "HSE06", "program": "dft", "qualified_as": {"net spin moment": "in its own antiferromagnetic order"}, "values": {"magnetic order": "antiferromagnetic", "net spin moment": 0.0, "spin moment of Mn": 4.25}, "vCPU_hours": 4.8, "longest_run": "HSE06 relaxation (28 atoms, 18 k-points, spin-polarised, 5 steps): 4.0 min on 16 vCPUs (AMD EPYC)"}, {"method": "HSE06+D3", "program": "dft", "qualified_as": {"net spin moment": "in its own antiferromagnetic order"}, "caution": "Some of these results are doubtful; see the notes after them.", "values": {"magnetic order": "antiferromagnetic", "net spin moment": 0.0, "spin moment of Mn": 4.23}, "vCPU_hours": 3.9, "longest_run": "HSE06+D3 single point (28 atoms, 18 k-points, spin-polarised): 1.8 min on 16 vCPUs (AMD EPYC)"}, {"method": "HSEsol", "program": "dft", "qualified_as": {"net spin moment": "in its own antiferromagnetic order"}, "values": {"magnetic order": "antiferromagnetic", "net spin moment": 0.0, "spin moment of Mn": 4.21}, "vCPU_hours": 6.7, "longest_run": "HSEsol relaxation (28 atoms, 18 k-points, spin-polarised, 5 steps): 6.3 min on 16 vCPUs (AMD EPYC)"}, {"method": "PBE0", "program": "dft", "qualified_as": {"net spin moment": "in its own antiferromagnetic order"}, "values": {"magnetic order": "antiferromagnetic", "net spin moment": 0.0, "spin moment of Mn": 4.25}, "vCPU_hours": 5.2, "longest_run": "PBE0 single point (28 atoms, 18 k-points, spin-polarised): 2.9 min on 16 vCPUs (AMD EPYC)"}, {"method": "r²SCAN0", "program": "dft", "qualified_as": {"net spin moment": "in its own antiferromagnetic order"}, "values": {"magnetic order": "antiferromagnetic", "net spin moment": 0.0, "spin moment of Mn": 4.28}, "vCPU_hours": 5.3, "longest_run": "r²SCAN0 single point (28 atoms, 18 k-points, spin-polarised): 4.6 min on 16 vCPUs (Intel Xeon)"}, {"method": "r²SCANh", "program": "dft", "qualified_as": {"net spin moment": "in its own antiferromagnetic order"}, "values": {"magnetic order": "antiferromagnetic", "net spin moment": 0.0, "spin moment of Mn": 4.24}, "vCPU_hours": 4.0, "longest_run": "r²SCANh relaxation (28 atoms, 18 k-points, spin-polarised, 6 steps): 2.4 min on 16 vCPUs (AMD EPYC)"}]}, "notes_on_the_results": {"notes_on_several_methods": [{"methods": ["PBE+D3", "revPBE+D3", "r²SCAN+D3", "HSE06+D3"], "note": "D3's coefficients change steeply with this crystal's size, which may have given it a false cell, energy, modulus or magnetic order."}]}}